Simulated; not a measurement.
{"defect": "one of the stack's own Si–Si bonds", "passivant": "S", "place": "1.0 Å into the Si from interface 1, Si(001) under Si₄O₅N₂", "stack": "Si₄O₅N₂ on Si(001)", "series": ["the passivants of one bond (at Si109–Si110, one of the stack's own Si–Si bonds) in a stack of Si₄O₅N₂ on Si(001), by the passivant"], "model": "The clean cell has 236 atoms and is 11.5 × 11.5 Å in the plane. It repeats 18 Å of Si and 11 Å of amorphous Si₄O₅N₂, with no vacuum. In the plane the Si has r²SCAN's lattice constant (a = 5.444 Å). The film is one small, fully bonded network of about 2.4 g/cm³, which stands in for the glass. The channel's atoms with one, two and three bonds to O or N number 4, 4 and 1 at interface 1, and 4, 5 and 3 at interface 2. The cell is one of 48 networks that were annealed by switching bonds under a model of springs, with six H atoms on chosen sorts of site. The learned potential PET-MAD relaxed the lowest, and r²SCAN chose among eight for a low energy, a clean gap, a small field in the channel and a usual density. The cell was aged until 47 anneals and pushes with PET-MAD proposed nothing that r²SCAN put 0.01 eV lower. r²SCAN then relaxed its atoms and its period. A real interface has many local structures, and this is only one.", "method": "Plane-wave PAW DFT in our DFT code, with waves that fade out about a cutoff of 510 eV and end at 561, the one k-point (¼, ¼, ¼) and 0.01 eV of Gaussian smearing. The meta-GGA r²SCAN and the screened hybrid HSE06 each relaxed all the atoms, at a fixed lattice. The learned potential PET-MAD, which knows no charge, relaxed 44 starts of the bare defect and 44 with the passivant, and proposed their forms. Rough neutral single points, and then the relaxed states' orbitals, suggested which charges could be stable with the Fermi level between about -1.6 and 2.7 eV on HSE06's scale below. No charge past ±4 was tried, nor past ±2 in a cell that differs from the clean one only by an O atom or an added H. r²SCAN relaxed the likeliest forms, and any that were built by rule, with the charge +2, +1 or 0 when bare and +2, +1 or 0 with the passivant. In each charge that the bare defect or the passivated one held, it also relaxed any new form among the lowest two that another learned potential found from those forms and 32 or more distortions. For the bare and the passivated defect that search had two rounds, whose starts and forms are counted together, repeats included. The second had more and other distortions, and handed up to twice as many forms to r²SCAN. HSE06 relaxed the lowest of them, and further starts. Each charge's lowest state was then solved again with a free spin and a search for lower electronic states. A charge counts only if it stays at the defect, and its periodic images are removed by this study's own solution of Komsa and Pasquarello's model for layered dielectrics. The single points are only of the charges that HSE06 holds. So small a cell can't show a shallow level. A layer's band edges are calculated apart, in the same functional on a k-mesh, and lined up by the potential at its inner atoms. They are the bulk material's, and lack a thin layer's confinement, though a monolayer's are those of the lone sheet. A crystal's have r²SCAN's shift from spin–orbit coupling, which nothing else has, and a glass's lie in the tails of its bands. No energy has vibrations or temperature.", "known_errors": "Against 10 measured activation energies of H₂'s reaction with dangling bonds and of the H's loss, with zero-point terms, HSE06 was 0.35 eV off on average (16% of their size). That missed our marks, but beat predicting no change between like cases. The others' mean misses were: HISS 0.36 eV (17%), r²SCAN 0.39 eV (18%). At the Si and Ge of a channel, its barriers counted from H₂ in the gas were on average 0.33 eV too low (21%), and its energies to free an H atom 0.48 eV too high (18%). Some of the measured barriers count from H₂ dissolved in the oxide, which could move that first error by 0.1 eV (6%) either way. Those are all in Si, SiGe, SiC or SiO₂, and no other material's, passivant's or step's energy was checked. r²SCAN's anharmonic X–H stretches were on average 2.6% from 12 measured ones, some of them on free surfaces. That failed our check, as it did no better between like cases than predicting no change. Against 10 measured levels of dangling bonds at Si and SiC under SiO₂, HSE06 was 0.58 eV off on average (28% of the gap). That failed our check, as it did no better between like cases than predicting no change. On Si its +1/0 levels were on average 0.31 eV too low (28%), and its 0/−1 levels 0.13 eV too high (12%). On SiC those of a C adatom over a second-layer C, which may not be the measured centre, were 2.01 eV too high (62%). Against 46 measured levels of main-group defects in bulk crystals, placed in the middle of such stacks' channels, HSE06 gave a value for 43, and was 0.13 eV off on average (7% of the gap). That missed our marks, but beat predicting no change between like cases. Against 24 measured levels of transition metals placed likewise, HSE06 was 0.18 eV off on average (13% of the gap). That passed our check. Against 9 measured levels in insulators, which are less surely assigned, HSE06 gave a value for 7, and was 0.54 eV off on average (8% of the insulator's calculated gap), mostly too low. That missed our marks, but beat predicting no change between like cases. Against 36 measured valence offsets at insulators, HSE06 was 0.73 eV off on average (36% of their size), mostly too low. That missed our marks, but beat predicting no change between like cases. HSE06's isotropic hyperfine couplings were a median of 22% from 9 measured ones. That missed our marks, but beat predicting no change between like cases. A 4×4 k-mesh moved r²SCAN's formation energies of seven defects by up to 0.03 eV (about 1%) in a stack on Si that is 12 Å wide, and a Si vacancy's by 0.18 eV (about 5%) in one of 11 Å. The search for forms had one round unless the method says two, and it can miss a lower one, above all in a glass. After one round, a harder search put some charge over 0.1 eV lower in r²SCAN in 18 of 70 random defects, by 0.55 eV on average (19% of those formation energies) and up to 1.3. After two, a third round did so in 8 of 50 others, by 0.47 eV on average (23% of those formation energies) and up to 1.0. A state with fewer than two unpaired electrons had our DFT code's light search for lower electronic states, and its standard one lowered none of 180 such states. In 139 defects, VASP's r²SCAN levels on the same structures differed by 0.02 eV on average (0.8% of the first layer's HSE06 gap). In 73 cases drawn at random, a wider search from another seed found a passivated form over 0.1 eV lower in r²SCAN for 21, by up to 3.44 eV (74% of its binding energy). In 69 cases, VASP's r²SCAN binding energy on the same structures differed by 0.03 eV on average (0.5%).", "notes": ["Bare: At a level outside the gap of Si, one of the two charges would in time give its carrier to those bands. It stays at the defect here, since this thin cell's gap is wider or its own atoms hold it.", "With the passivant: Other charges were tried only in r²SCAN, which gave none that HSE06 took up. This cell can't show a shallow level."], "conventions": "Edges, levels and orbitals count from each functional's own valence edge of Si, where that layer comes nearest to the bare defect. A built-in field makes that edge vary with depth, which moves any energy that changes the charge. A binding energy is what it takes to remove the passivant, and a reaction energy is negative where passivation gives energy off. A solid element has its r²SCAN structure, a dense k-mesh, and no spin unless it's Cr, Mn, Fe, Co or Ni. An energy at an edge or at mid-gap has the Fermi level there in Si, and each defect in its lowest held charge. Atoms keep their numbers in the clean stack, added ones follow those, and z runs across the layers. Each near atom is at its periodic image nearest the defect, so a bond may cross the cell's edge. An IAO charge is an atom's charge in our DFT code's intrinsic atomic orbitals.", "band_edges_eV": {"HSE06": {"Si": {"valence": 0.0, "conduction": 1.13}, "amorphous Si₄O₅N₂": {"valence": -2.5, "conduction": 3.51}}, "HISS": {"Si": {"valence": 0.0, "conduction": 1.41}, "amorphous Si₄O₅N₂": {"valence": -2.82, "conduction": 4.04}}, "TASK": {"Si": {"valence": 0.0, "conduction": 1.0}, "amorphous Si₄O₅N₂": {"valence": -2.38, "conduction": 4.25}}, "r²SCAN": {"Si": {"valence": 0.0, "conduction": 0.76}, "amorphous Si₄O₅N₂": {"valence": -2.1, "conduction": 2.94}}, "G₀W₀ from HSE06, in the bulk crystal, on HSE06's scale, with no like correction to the defect's levels": {"known_error": "G₀W₀'s edges aren't shown to be better than the hybrids'. It has no vertex terms or vibrations, its gap of Si is 1.41 eV, or 26% over the 1.12 measured at room temperature, and a start from r²SCAN made seven crystals' gaps 6 to 15% narrower.", "Si": {"valence": -0.55, "conduction": 0.86}}}, "binding_energy_eV": {"against a free S atom": {"with both in charge 0": {"HSE06": 3.53, "HISS": 3.57, "r²SCAN": 3.74}, "at the valence edge": {"HSE06": 3.53, "HISS": 3.57, "r²SCAN": 3.74}, "at mid-gap": {"HSE06": 3.53, "HISS": 3.57, "r²SCAN": 3.74}, "at the conduction edge": {"HSE06": 3.53, "HISS": 3.57, "r²SCAN": 3.74}}}, "reaction_energy_at_mid-gap_eV": {"exchanging atoms with orthorhombic S₈": {"HSE06": -0.68, "HISS": -0.88, "r²SCAN": -0.79}, "from H₂S, giving off H₂": {"HSE06": -0.26, "HISS": -0.38, "r²SCAN": -0.51}}, "effect on the gap of Si": {"bare, it is neutral across the gap; with the passivant, it is neutral across the gap": ["HSE06", "HISS", "r²SCAN"]}, "lowest_held_charges_as_the_Fermi_level_rises_through_that_gap": {"bare": {"HSE06": ["0"], "HISS": ["0"], "TASK": ["0"], "r²SCAN": ["0"]}, "passivated": {"HSE06": ["0"], "HISS": ["0"], "r²SCAN": ["0"]}}, "charge_transition_levels_eV": {"bare": {"+2/0": {"HSE06": -0.66, "HISS": -0.54, "TASK": -1.04, "r²SCAN": -0.81}}, "passivated": "No deep level was found."}, "agreement_of_the_functionals": {"spread_of_the_binding_energy_at_mid-gap": "0.21 eV, or 6% of HSE06's binding energy", "all_give_the_reaction_with_the_elements_one_sign": true, "all_give_one_effect_on_the_gap": true}, "bare_at_mid-gap_in_HSE06": [{"charge": "0", "net_spin_moment_mu_B": 0, "atoms": [{"atom": "Si109", "bonds_angstrom": {"O222": 1.649, "Si105": 2.386, "Si100": 2.439, "Si110": 2.507}, "bond_angles_degrees": [102.0, 105.7, 106.0, 107.1, 116.7, 117.7], "iao_charge": 0.55, "iao_charge_in_the_clean_stack": 0.55}, {"atom": "Si110", "bonds_angstrom": {"O224": 1.648, "Si101": 2.339, "Si102": 2.379, "Si109": 2.507}, "bond_angles_degrees": [102.0, 104.2, 105.6, 110.6, 111.3, 122.6], "iao_charge": 0.55, "iao_charge_in_the_clean_stack": 0.55}], "distances_across_the_defect_angstrom": {"Si109–Si110": 2.51}, "largest_move_of_a_host_atom_angstrom": {"within 5 Å": 0.0, "beyond": 0.01}, "included_correction_for_periodic_images_eV": 0.0}], "passivated_in_HSE06": [{"charge": "0", "net_spin_moment_mu_B": 0, "atoms": [{"atom": "S237", "bonds_angstrom": {"Si110": 2.11, "Si109": 2.131}, "bond_angles_degrees": [114.6], "iao_charge": -0.4}, {"atom": "Si109", "bonds_angstrom": {"O222": 1.636, "S237": 2.131, "Si105": 2.34, "Si100": 2.432}, "bond_angles_degrees": [89.8, 96.9, 110.4, 112.3, 121.5, 121.8], "iao_charge": 0.74, "iao_charge_in_the_clean_stack": 0.55}, {"atom": "Si110", "bonds_angstrom": {"O224": 1.644, "S237": 2.11, "Si101": 2.321, "Si102": 2.336}, "bond_angles_degrees": [93.3, 100.5, 103.9, 117.1, 120.8, 121.0], "iao_charge": 0.73, "iao_charge_in_the_clean_stack": 0.55}], "distances_across_the_defect_angstrom": {"Si109–Si110": 3.57}, "new_bonds_angstrom": {"Si109–S237": 2.13, "Si110–S237": 2.11}, "broken_bonds_angstrom": {"Si109–Si110": 3.57}, "largest_move_of_a_host_atom_angstrom": {"within 5 Å": 0.65, "beyond": 0.15}, "included_correction_for_periodic_images_eV": 0.0, "near_atoms_angstrom": {"S237": [0.36, 0.06, 0.67], "Si110": [-0.23, 1.75, -0.44], "Si109": [-0.14, -1.81, -0.23], "O222": [0.15, -2.57, 1.19], "O224": [-0.64, 2.78, 0.78], "Si102": [1.84, 1.93, -1.51], "Si105": [1.74, -1.96, -1.63], "Si101": [-2.12, 1.7, -1.78], "O231": [-2.48, -0.32, 2.14], "Si100": [-2.22, -2.11, -1.45], "Si95": [1.72, 0.01, -2.95], "O206": [-0.72, 1.48, 3.19], "Si169": [-0.21, 2.83, 2.35], "Si176": [-1.54, 0.02, 3.41], "O191": [-0.62, -1.37, 3.52], "Si114": [3.68, -1.23, -0.51], "Si180": [-0.03, -2.75, 2.78], "O223": [1.42, 3.01, 2.31], "H119": [-0.32, -4.07, -0.46], "Si91": [-2.12, 3.74, -2.94], "Si112": [-0.23, -5.56, -0.26]}}], "higher_forms_with_the_passivant": {"charge 0": {"r²SCAN": [{"eV_higher": 1.35, "net_spin_moment_mu_B": 0, "new_bonds_angstrom": {"Si100–H119": 1.55, "Si109–S237": 1.98, "Si110–Si112": 2.46}, "broken_bonds_angstrom": {"Si100–Si109": 3.5, "Si109–Si110": 4.33, "Si112–H119": 4.83}}]}}, "charges_tried_and_not_held_with_the_passivant": {"r²SCAN": {"+2": "a hole lay in the stack's own filled states, wholly or in part", "+1": "a hole lay in the stack's own filled states, wholly or in part"}}, "run_times": ["r²SCAN relaxation in our DFT code, 13 runs (236 atoms): 60 to 326 s each on 16 vCPUs (AMD EPYC, Intel Xeon).", "search of the defect's forms with the learned potential PET-MAD, 4 runs (236 to 237 atoms): 194 to 363 s each on 16 vCPUs (AMD EPYC, Intel Xeon).", "r²SCAN single point with a search for lower states in our DFT code, 3 runs (236 atoms): 93 to 426 s each on 16 vCPUs (AMD EPYC, Intel Xeon).", "r²SCAN rough single points on the proposed forms in our DFT code, 2 runs (236 to 237 atoms): 78 to 86 s each on 16 vCPUs (AMD EPYC).", "relaxations with a learned potential, and not DFT, 6 runs (236 to 237 atoms): 3 to 12 s each on one shared H100.", "HSE06 relaxation in our DFT code (236 atoms): 245 s on 16 vCPUs (AMD EPYC).", "HSE06 single point with a search for lower states in our DFT code, 3 runs (236 atoms): 27 to 29 s each on one H200.", "HSE06 relaxation in our DFT code, 3 runs (236 atoms): 20 to 39 s each on one H200.", "HISS single point with a search for lower states in our DFT code, 3 runs (236 atoms): 41 to 48 s each on one H200.", "TASK single point with a search for lower states in our DFT code, 3 runs (236 atoms): 90 to 358 s each on 16 vCPUs (AMD EPYC, Intel Xeon).", "r²SCAN relaxation in our DFT code, 7 runs (237 atoms): 12 to 22 s each on one H100.", "r²SCAN single point with a search for lower states in our DFT code (237 atoms): 12 s on one H100.", "HSE06 relaxation in our DFT code (237 atoms): 16 s on one H100.", "HSE06 single point with a search for lower states in our DFT code (237 atoms): 30 s on one H100.", "HISS single point with a search for lower states in our DFT code (237 atoms): 58 s on one H100."]}